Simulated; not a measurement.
{"formula": "HfZrCS", "space_group": "P-3m1", "property": "optical response and colour of a metal", "method": {"name": "r²SCAN", "program": "dft", "known_error": "In our tests on 21 metals, its reflectance near 633 nm missed the measured one by 4 percentage points in the median, but by 19 to 28 in copper, TiN and AuAl₂, and in an earlier test by 38 in VN."}, "notes": ["The spectrum is that of independent particles, without local fields or spin–orbit coupling. The free electrons' damping isn't calculated, but taken as 0.1 eV. The transitions between bands are smeared by 0.1 eV, and their lifetimes, which would smooth peaks and dips, are left out.", "A reflectance is a flat surface's at normal incidence, and the colour is that of its mirror reflection in daylight. They and ε are means over polarisations. The film is free-standing and has that mean ε, and the sunlight is AM1.5G. The sphere is far smaller than the wavelength, and a value for a range is a mean over photon energy.", "The lowest plasmon is taken as the first energy at which ε₁ rises through zero with an ε₂ under 2, or under 5 if that zero is sharp. The strongest peak of energy loss can lie far higher. Over 8 eV ε₁ often grazes zero, so the plasmon can be many eV wide, and another zero could have counted. Its energy hasn't been tested against measurement."], "values": {"unscreened_plasma_energy_of_free_electrons_eV": 3.27, "least_unscreened_plasma_energy_over_polarisations_eV": 2.43, "polarisation_of_plasmon_and_onset": "across c", "lowest_plasmon_eV": 21.0, "interband_onset_eV": null, "reflectance_percent": {"450 nm": 40, "550 nm": 45, "633 nm": 50, "650 nm": 53}, "permittivity_at_633_nm": {"ε1": -1.4, "ε2": 11}, "interband_ε2": {"0.5 eV": 46, "0.75 eV": 40, "1 eV": 36, "1.25 eV": 30, "1.5 eV": 24, "2 eV": 10, "3 eV": 8.6, "5 eV": 8.0}, "plasmonic_quality_−ε1/ε2_at_633_nm": 0.13, "colour_CIELAB": {"L*": 73, "a*": 2, "b*": 6, "C*": 6}, "sunlight_absorbed_by_an_opaque_piece_percent": 46, "daylight_through_a_10_nm_film_percent": 40, "width_of_hyperbolic_range_eV": 0.0, "absorption_of_a_small_sphere_in_water_um2_per_um3": {"400 to 700 nm": 22, "700 to 1350 nm": 5.4}, "mean_interband_ε2_from_800_to_2500_nm": 34}, "structure": {"cell": {"a": 3.402, "c": 12.117}, "sites": [["Hf", "2d", "1/3", "2/3", 0.0988], ["Zr", "2d", "1/3", "2/3", 0.399], ["C", "1a", 0, 0, 0], ["C", "1b", 0, 0, 0.5], ["S", "2d", "1/3", "2/3", 0.7542]], "relaxed_in": "r²SCAN", "starting_structure": "a calculated one from the Open Quantum Materials Database"}, "ground_state": {"method": "r²SCAN", "program": "dft", "energy_above_hull_meV_per_atom": 1, "magnetic_order": "none"}, "notes_on_the_results": {"notes": ["The free electrons' plasma energy is 3.27 eV (3.6 across c and 2.4 along c). The plasmon is given for light polarised across c, where the crystal conducts best. That polarisation's ε₁ first rises through zero at 2.93 eV, but with an ε₂ of 6.3 that is too damped to count as a plasmon. The lowest zero that is sharp, or has little loss, is the plasmon at 21.00 eV.", "Up to 8 eV, the mean ε₂ of the transitions between bands has a local peak of 9.4 at 6.0 eV. For light polarised across c, the ε₂ of the transitions between bands is already over 1 at 0.3 eV, the lowest energy that is looked at, so no onset is given. A clear window, in which it stays under 1 just above the plasmon, is looked for only where the plasmon lies under 5 eV.", "At 633 nm, by axis, ε is −5.4 + 10i across c and 6.8 + 11i along c. Depending on the polarisation, it reflects 56% across c and 38% along c, a contrast of 19 points by the unrounded values.", "The absorption of a small sphere of it in water has no strong, clear peak between 0.5 and 5 eV. The sphere's plasmon needs ε₁ near −3.5 and a small ε₂.", "From 0.42 eV to 2.93 eV, ε₁ is negative for one polarisation and positive for another, and that is the widest of several such stretches. But to count as hyperbolic it has to be larger in size than ε₂ in both, and no such range is 0.05 eV wide. Within that stretch it comes nearest at 1.93 eV, where ε is −6.2 + 10i across c and 6.5 + 11i along c."]}, "run_times": {"this_property": ["r²SCAN single point with independent-particle optics (8 atoms, 676 k-points, 107 bands, k·p interpolation between the k-points): 85 s on 4 vCPUs (Intel Xeon)."]}}